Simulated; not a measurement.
{"formula": "Ag7MnF12", "space_group": "P-1", "property": "orbital make-up of the electronic states", "method": {"name": "r²SCAN+U (U = 1.7 eV on Mn), with Löwdin's projections of the states", "program": "our DFT code", "known_error": "In our tests on eleven compounds of Cr to Ni, VASP's U, which acts on other orbitals than our DFT code's, gave the d states 1 to 9 points more of the valence edge, in one made the lowest empty state another band's, and moved the d states' centre up by up to 0.4 eV and the anion's p down by up to 0.6 in the five where those were compared, while another choice of orbitals often changes a share by 10 to 60% of itself."}, "notes": ["Our DFT code projects the states on free atoms' orbitals, made orthogonal by Löwdin's method, and our own script averages over energy, so counts and shares are approximate.", "A shell's centre is the mean energy of the middle 80% of its filled states, over all its element's atoms, and its marks are the means around their 10% and 90% points. Its count includes its share of the bonds, so a formally empty shell has one too.", "What a shell has below the lowest energy that is counted, as in the 2s bands of N, O and F, is left out, so its count can be short.", "Energies are from the Fermi level, and states are counted down to −12 eV. A shell may have gaps between its marks, so its centre is a mean and needn't be a level. Weight in a distant band can pull a mark far out, and the centre too.", "The U lowers the filled states of the shell that it acts on and raises the empty ones, so these figures depend on its size.", "Densities of states are of both spins, and are converged to about 5%, except beside narrow peaks and in dips. Those at the Fermi level are averaged over about 0.1 eV, so beside a steep edge they take in its tail.", "The rest of the states lies in shells that aren't named, such as most elements' outer s, or in no orbital, as between the atoms. Most metals' empty p shells aren't projected on, so their neighbours' counts and shares take in part of that weight.", "The remaining notes are on the crystal's structure and ground state.", "r²SCAN+U can choose the wrong magnetic order, or give one to a crystal that really has none."], "caution": "The crystal's structure or ground state is in some doubt; see the notes after the results.", "values": {"filled_shells": {"Ag 4d": {"electrons_per_atom": 9.8, "centre_eV": -1.6, "lower_mark_eV": -3.8, "upper_mark_eV": -0.6}, "Mn 3d": {"electrons_per_atom": 4.6, "centre_eV": -5.71, "lower_mark_eV": -7.2, "upper_mark_eV": -2.7}, "F 2p": {"electrons_per_atom": 5.6, "centre_eV": -4.29, "lower_mark_eV": -6.1, "upper_mark_eV": -1.8}}, "states_at_the_fermi_level_per_eV_per_atom": 0.13, "mean_states_per_eV_per_atom_in_ranges_from_the_fermi_level": {"−1.5 to 0 eV": 1.44, "−0.3 to 0 eV": 0.47, "0 to 0.3 eV": 0.17, "0 to 1.5 eV": 0.1}, "shares_at_the_fermi_level_percent": {"Ag 4d": 63, "F 2p": 31, "Mn 3d": 1, "the rest": 4}, "states_at_the_fermi_level_per_eV_per_atom_of_its_element": {"Ag 4d": 0.23, "Mn 3d": 0.022, "F 2p": 0.067}}, "structure": {"cell": {"a": 5.823, "b": 7.128, "c": 8.359, "alpha": 111.8, "beta": 99.31, "gamma": 113.72}, "sites": [["Ag", "1a", 0, 0, 0], ["Ag", "2i", 0.2206, 0.5144, 0.3829], ["Ag", "2i", 0.373, 0.578, 0.8911], ["Ag", "2i", 0.546, 0.0366, 0.7711], ["Mn", "1b", 0, 0, 0.5], ["F", "2i", 0.2068, 0.8211, 0.8748], ["F", "2i", 0.0126, 0.2705, 0.5218], ["F", "2i", 0.1021, 0.1255, 0.7507], ["F", "2i", 0.3504, 1.1138, 0.5219], ["F", "2i", 0.5402, 0.681, 0.7043], ["F", "2i", 0.2754, 0.5492, 0.1205]], "relaxed_in": "r²SCAN+U (U = 1.7 eV on Mn)", "starting_structure": "a calculated one from the Alexandria database"}, "ground_state": {"method": "r²SCAN+U", "program": "our DFT code", "energy_above_hull_meV_per_atom": 25, "magnetic_order": "ferromagnetic"}, "notes_on_the_results": {"notes": ["Within 1.5 eV of the Fermi level the density of states, per eV and atom and averaged over about 0.1 eV, is highest (2.55) at −1.35 eV. It stays above half of that from −1.88 to −0.78 eV, which reaches beyond those 1.5 eV. Unaveraged, it is under 0.002, as in a gap or a very light band, from about +0.28 to +0.82 eV.", "The remaining notes are on the crystal's structure and ground state.", "The crystal's relaxation moved far from the starting structure.", "Another structure of this formula, one from Alexandria in space group P-1 too but with its atoms arranged differently, lies 6 meV per atom below the crystal.", "The electrons with a U may settle in several states, and this is the lowest that a search found in this cell.", "The ground state's Fermi level lies about 0.2 eV below a gap of about 0.6 eV, with 1 hole between them for every 20 atoms.", "The crystal comes out as a metal with its U, which suits insulators: a U favours moments, and an order of charges or orbitals that would open a gap can be missed."]}, "run_times": {"this_property": ["Our DFT code, r²SCAN+U single point with density of states (20 atoms, 210 k-points, 1,287-point k-mesh for the density of states, spin-polarised): 5.2 min on 16 vCPUs (AMD EPYC)."]}}